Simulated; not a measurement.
{"series": "The size of Cr on a site of Zn in crystals with a gap, at the charge 0", "what_changes": "the host", "about": "These values are gathered from the members' own records, and the series may have further members that aren't given here. A pair of members is compared in the methods that have both. The methods disagree on it if two put it in opposite orders, each by more than any stated margin, and it's otherwise too close to tell if one is within that margin. Signs are counted likewise. A percentage is null where the mean size is within the margin. Agreement between methods doesn't show that they're right.", "quantities": [{"quantity": "the relaxation volume, in Å³", "methods_and_checks": ["Plane-wave PAW DFT, from supercells' stresses, with each method on its own lattice. Against measurements, and as a share of their mean size, HSE06 missed the volumes of 12 dopants in Si, Ge, GaAs and diamond by 20% on average, the pressure shifts of 16 levels in Si, Ge, GaAs and InP by 19%, and the traceless dipoles of 6 defects in Si and diamond by 26%, with every clear sign right. Most of those levels' shifts are largely the band's own. No other host was checked, and so no oxide or nitride."], "members": [{"member": "zinc-blende ZnS", "HSE06": 3.9, "DD-r²SCAN": 4.5, "r²SCAN": 3.4}, {"member": "zinc-blende ZnSe", "HSE06": 4.7, "DD-r²SCAN": 5.1, "r²SCAN": 4.1}, {"member": "zinc-blende ZnTe", "HSE06": 5.6, "DD-r²SCAN": 6.0, "r²SCAN": 4.9}], "agreement": {"margin": 0.7, "all methods": {"on_each_member's_sign": {"agree": 3, "disagree": 0}, "on_each_pair's_order": {"agree": 2, "disagree": 0, "too_close_to_tell": 1}}, "DD-r²SCAN against HSE06": {"on_each_member's_sign": {"agree": 3, "disagree": 0}, "on_each_pair's_order": {"agree": 2, "disagree": 0, "too_close_to_tell": 1}, "mean_difference": 0.467, "mean_absolute_difference_as_percent_of_the_mean_size": 9.9, "mean_absolute_difference_in_changes_between_members_as_percent_of_their_mean_size": 11.8}, "r²SCAN against HSE06": {"on_each_member's_sign": {"agree": 3, "disagree": 0}, "on_each_pair's_order": {"agree": 2, "disagree": 0, "too_close_to_tell": 1}, "mean_difference": -0.6, "mean_absolute_difference_as_percent_of_the_mean_size": 12.7, "mean_absolute_difference_in_changes_between_members_as_percent_of_their_mean_size": 11.8}}}]}